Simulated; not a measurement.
{"material": "amorphous Cu₅₀Hf₅₀", "nominal_atomic_percent": {"Cu": 50.0, "Hf": 50.0}, "how_its_cells_were_made": "The learned potential PET-MAD-S 1.6 cooled 6 melts of about 100 atoms (starting temperature 2000 to 2200 K) at 16 to 18 K/ps, with its pressure corrected to DFT's, to 45% of their starting temperature, and then to 300 K in a few ps. VASP, in r²SCAN at one k-point, without spin, then relaxed each glass's atoms and volume at 0 K. So fast a quench leaves more disorder than a real glass has, and the composition may really crystallise or unmix.", "cell": "Number 1 of 6. One cell's values scatter about the glass's.", "atoms_in_the_cell": {"Cu": 50, "Hf": 50}, "structure": {"method": "A learned potential's quench, relaxed in r²SCAN by VASP.", "cubic_cell_side_angstrom": 11.887, "positions_angstrom": {"Cu": [[11.83, 3.38, 3.09], [7.73, 0.44, 0.65], [3.36, 8.34, 10.63], [8.47, 6.99, 10.71], [0.23, 5.24, 4.76], [5.36, 5.7, 7.33], [6.73, 11.63, 10.09], [2.03, 0.73, 0.91], [6.98, 9.27, 6.98], [10.04, 11.64, 1.02], [10.54, 10.13, 4.41], [4.34, 11.64, 9.68], [9.92, 3.69, 4.74], [5.9, 6.0, 1.98], [0.64, 5.62, 1.95], [4.78, 9.88, 0.18], [9.68, 6.17, 5.43], [3.16, 0.91, 7.69], [11.75, 1.5, 1.45], [9.34, 2.85, 8.7], [8.37, 10.92, 5.73], [5.48, 9.46, 9.7], [5.93, 11.28, 2.17], [8.91, 6.44, 8.22], [11.15, 3.93, 0.61], [1.87, 7.93, 8.73], [10.78, 11.45, 6.42], [7.12, 2.22, 7.82], [9.9, 9.0, 2.33], [10.34, 6.37, 0.31], [2.76, 4.05, 10.57], [7.43, 6.97, 6.35], [1.59, 0.8, 5.77], [1.6, 1.26, 3.3], [1.16, 10.81, 4.32], [11.79, 6.94, 6.6], [3.81, 1.78, 2.25], [3.32, 10.84, 6.16], [0.41, 3.58, 9.9], [1.17, 5.61, 8.65], [0.28, 11.51, 11.2], [0.23, 2.81, 5.67], [9.07, 11.33, 10.75], [0.02, 7.87, 1.39], [2.6, 10.68, 11.63], [3.54, 6.03, 0.47], [9.86, 2.02, 6.49], [8.14, 7.34, 1.37], [6.48, 7.37, 8.69], [0.89, 8.95, 10.92]], "Hf": [[5.21, 3.56, 6.02], [9.93, 4.77, 10.26], [0.9, 9.53, 6.62], [9.28, 2.44, 2.18], [5.9, 10.22, 4.79], [4.37, 8.65, 7.38], [2.14, 1.54, 10.32], [8.06, 4.36, 6.74], [7.48, 2.3, 10.78], [1.07, 6.12, 11.28], [10.98, 0.96, 4.18], [2.23, 10.55, 9.03], [2.37, 3.6, 4.55], [10.21, 9.0, 11.66], [5.1, 3.9, 11.79], [5.32, 8.43, 2.42], [0.33, 10.59, 1.85], [5.87, 7.25, 11.37], [3.82, 6.04, 9.32], [8.08, 7.99, 3.92], [10.15, 5.63, 2.82], [6.87, 4.89, 9.59], [10.59, 1.68, 10.9], [11.1, 7.51, 9.13], [5.24, 6.69, 4.91], [2.79, 6.22, 3.14], [8.47, 11.24, 3.09], [7.49, 4.69, 3.79], [1.97, 3.4, 1.23], [4.82, 0.79, 0.07], [3.34, 11.06, 2.65], [2.51, 8.47, 1.26], [7.95, 4.73, 0.67], [9.77, 8.73, 6.58], [2.49, 6.31, 6.27], [7.62, 1.68, 5.07], [6.51, 2.05, 2.23], [11.12, 4.47, 7.31], [7.38, 9.78, 0.48], [8.83, 0.25, 8.2], [3.11, 8.74, 4.47], [11.07, 10.43, 9.01], [2.34, 3.41, 7.64], [0.13, 7.92, 4.03], [5.77, 11.68, 7.47], [0.11, 1.25, 8.05], [8.25, 9.24, 9.33], [4.25, 1.09, 4.9], [4.92, 2.48, 9.11], [4.67, 4.07, 3.06]]}}, "density": {"method": "The volume that VASP's r²SCAN gave after the learned potential's quench.", "known_error": "Against 31 measured amorphous metals it was 3% high on average, and its root-mean-square error in a change was 9%.", "g_per_cm3": 12.0}, "resistivity": {"method": "Calculated by the Kubo–Greenwood formula, in r²SCAN without spin, by our plane-wave PAW DFT code, at 500 eV on a shifted 3×3×3 mesh. The formula's delta function is broadened to a half-width of 0.1 eV at 1/e of its height. The conductivity is averaged over the axes. The structure is VASP's relaxed one, with no thermal motion, so the temperature enters only by the Fermi function. Spin–orbit coupling, localisation beyond the cell, and a real sample's impurities, voids and surfaces are left out.", "known_error": "It narrowly missed our bar on 93 measured amorphous metals with under 40% of Mn, Fe and Co. It was about 10% low on average, and the root-mean-square error of the logarithm was 26% (32% among films), against 53% for one constant. By a split made afterwards, the 71 that are based on transition metals give 21% against 28%, with 83% of clearly different pairs in the right order, where our bar is 85%. All ten that measure over 300 µΩ cm came out at 0.4 to 0.7 of that. Only one of the 93 held nitrogen, and none was a boride or phosphide of an early transition metal.", "at_300_k_microohm_cm": 175.0, "at_other_broadenings_microohm_cm": {"0.05 eV": 178.0, "0.2 eV": 176.0, "0.4 eV": 173.0}, "notes_on_the_results": {"cautions": ["Among the checked alloys that were calculated at 100 to 200 µΩ cm, one constant did as well as this method (22%), so a small difference from another such alloy may not be real."]}}, "density_of_states": {"method": "Our sums over the same levels, in r²SCAN without spin, by our plane-wave PAW DFT code, each broadened by exp(−x²/s²) with s = 0.15 eV, and counting both spins.", "known_error": "It wasn't checked against measurements. A measured Sommerfeld coefficient is larger than the bare one, by the electrons' coupling to vibrations and spins.", "at_the_fermi_level_per_ev_and_atom": 0.72}, "run_times": ["r²SCAN ground state and Kubo–Greenwood sums in our DFT code (100 atoms): 563 s on 16 vCPUs (AMD EPYC)."]}